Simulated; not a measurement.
{"formula": "V2MnAl", "space_group": "Immm", "property": "magnetic ordering temperature, exchange couplings and magnons", "method": {"name": "r²SCAN linear response, with a classical Monte Carlo", "program": "The DFT code and UppASD 6.0.2"}, "notes": ["The spins are turned slightly, with all the electrons free to relax, and the energy is mapped on E = −Σ J e·e over pairs of unit vectors, so a positive J favours parallel spins.", "The Curie–Weiss temperature is much rougher than an ordering temperature, and can have the wrong sign where couplings compete.", "A coupling's neighbours are the number of such pairs that an atom of its first site has, on average.", "The remaining notes are on the crystal's structure and ground state.", "r²SCAN can give a metal moments that are too large, or that the real one lacks, and can choose the wrong order."], "caution": "Some of these results are doubtful; see the notes after them.", "values": {"neel_temperature_K": 1280, "mean_field_temperature_K": 1850, "curie_weiss_temperature_K": -1700, "model_keeps_the_order": true, "magnon_bandwidth_meV": 531, "fastest_magnon_speed_km_per_s": 130, "slowest_magnon_speed_km_per_s": 100, "mean_spins_with_what_they_induce_μB": {"V": 1.68, "Mn": 2.63}, "chief_couplings": [{"pair": "V–Mn", "distance_Å": 2.54, "neighbours": 2, "spins": "opposed", "J_meV": -123.4}, {"pair": "V–Mn", "distance_Å": 3.06, "neighbours": 2, "spins": "parallel", "J_meV": -4.7}, {"pair": "V–Mn", "distance_Å": 4.33, "neighbours": 4, "spins": "parallel", "J_meV": 5.0}, {"pair": "V–Mn", "distance_Å": 4.91, "neighbours": 4, "spins": "opposed", "J_meV": -5.0}, {"pair": "V–V", "distance_Å": 2.61, "neighbours": 4, "spins": "opposed", "J_meV": -35.9}, {"pair": "V–V", "distance_Å": 3.06, "neighbours": 2, "spins": "parallel", "J_meV": -21.3}, {"pair": "V–V", "distance_Å": 4.05, "neighbours": 1, "spins": "parallel", "J_meV": -48.2}, {"pair": "V–V", "distance_Å": 5.08, "neighbours": 2, "spins": "parallel", "J_meV": 16.9}, {"pair": "Mn–Mn", "distance_Å": 3.06, "neighbours": 2, "spins": "parallel", "J_meV": -14.3}]}, "structure": {"cell": {"a": 3.06, "b": 4.208, "c": 8.484}, "sites": [["V", "4i", 0, 0, 0.2386], ["Mn", "2b", 0, 0.5, 0.5], ["Al", "2d", 0.5, 0, 0.5]], "relaxed_in": "r²SCAN", "starting_structure": "a calculated one from the Alexandria database"}, "ground_state": {"method": "r²SCAN", "program": "dft", "energy_above_hull_meV_per_atom": 53, "magnetic_order": "antiferromagnetic"}, "notes_on_the_results": {"notes": ["In this calculation it is a metal.", "All of one atom's couplings add up to: V +324, Mn +680 meV. In such a sum each counts as positive where it favours this order. The model fades them out between 12 and 24 Å, and each sum is of the faded ones, though the chief couplings are given whole. In the model, parallel spins lie 452 meV per spin above this order, with the structure held.", "In the model this order is stable against every small turn, so no spiral, canting or other order lies lower.", "Couplings that oppose this order cancel 30% of those that favour it. The Monte Carlo's figure is sensitive to errors in that share.", "The magnons are from linear spin-wave theory without anisotropy. The higher magnons would be broadened by the electrons' spin flips.", "The response is on a k-mesh of 768 points, with a smearing of 0.1 eV.", "A metal's distant couplings converge slowly. In our test on 142 metals of up to 16 atoms, by the force theorem, a k-mesh 1.5 times as fine, with the couplings faded out by 36 Å, changed the mean-field temperature by a median 1%. It changed those stiffnesses and magnon speeds that we would give as values by a median 3%, and one in ten by over 14%, and it reversed the order's stability against small turns in 9 of the metals."]}, "run_times": {"this_property": ["r²SCAN single point (8 atoms, 140 k-points, spin-polarised, light settings): 8 s on 4 vCPUs (AMD EPYC).", "r²SCAN single point with exchange couplings (8 atoms, 768 k-points, spin-polarised): 15 min on 8 vCPUs (Intel Xeon).", "UppASD, classical Heisenberg Monte Carlo temperature scan with the model's ground state and spin waves (6 spins and 9,580 couplings per cell, supercells of some thousands of spins): 14 min on 4 vCPUs (AMD EPYC).", "Together these used 2.9 vCPU-hours."]}}